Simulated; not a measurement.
{"formula": "Sc2PtAu6", "space_group": "C2/m", "property": "relaxed structure and formation energy", "method": {"name": "r²SCAN", "program": "dft", "known_error": "On alloys and other crystals with few anions or none in our tests, it missed measured formation enthalpies by 0.05 eV per atom and volumes by 1.5% on average. Its competing phases and elements may have used any of our builds. Put on one zero, their energies agreed within 0.13 meV per atom in nine of ten, but about one magnetic run in fifty ended in another state."}, "notes": ["A learned potential took the relaxation's first steps, and DFT finished it. No distortion of lower symmetry was looked for, except any that an order of spins or orbitals brings, so the crystal may be unstable against one.", "The values with spin–orbit coupling rest on a further run, with no atom moved. All the others leave it out.", "The hull is built from a list of measured and predicted phases of these elements, in the same method. Most of those were relaxed by a learned potential and then loosely by DFT, which in a few left the potential's cell as it was.", "In our tests the cohesive energies of 22 transition metals missed by 0.4 eV per atom on average, and a compound carries its elements' errors in proportion.", "The states at the Fermi level are averaged over about 0.1 eV.", "A label such as Au1 counts that element's sites, in the structure's order.", "The formation energy is relative to hcp Sc (ferromagnetic in r²SCAN, unlike the real metal; the moments lower that metal by about 40 meV per Sc atom), fcc Pt and fcc Au.", "Our list of phases has no other structure of this formula, so none was compared."], "structure": {"cell": {"a": 12.99, "b": 3.893, "c": 6.772, "beta": 111.87}, "sites": [["Sc", "4i", 0.4415, 0, 0.6855], ["Pt", "2a", 0, 0, 0], ["Au", "4i", 0.1035, 0, 0.6638], ["Au", "4i", 0.2252, 0, 0.3348], ["Au", "4i", 0.3363, 0, 0.9975]], "relaxed_in": "r²SCAN", "before_relaxation": {"source": "a calculated one from the Alexandria database", "space_group": "C2/m", "cell": {"a": 13.091, "b": 3.914, "c": 6.859, "beta": 111.74}, "sites": [["Sc", "4i", 0.4419, 0, 0.6861], ["Pt", "2a", 0, 0, 0], ["Au", "4i", 0.1036, 0, 0.6627], ["Au", "4i", 0.2246, 0, 0.3346], ["Au", "4i", 0.336, 0, 0.9982]]}}, "values": {"formation_energy_eV_per_atom": -0.621, "energy_above_hull_meV_per_atom": 76, "cohesive_energy_eV_per_atom": 4.43, "band_gap_eV": 0.0, "states_at_fermi_level_per_eV_per_atom": 0.36, "unenhanced_sommerfeld_coefficient_mJ_per_K2_per_mol_of_atoms": 0.85, "density_g_per_cm3": 15.33, "volume_Å3_per_atom": 17.66, "magnetic_order": "none", "formation_energy_with_spin_orbit_eV_per_atom": -0.627, "band_gap_with_spin_orbit_eV": 0.0, "states_at_fermi_level_with_spin_orbit_per_eV_per_atom": 0.37, "dimensions_of_bonding": 3, "is_polar": false, "nearest_neighbours_Å": {"Sc–Pt": 2.77, "Au–Au": 2.78}, "neighbours": {"Sc": "2 Pt at 2.77 Å, 9 Au at 2.88 to 2.95 Å and 1 Sc at 3.39 Å", "Pt": "4 Sc at 2.77 Å and 8 Au (4 at 2.88, 2 at 2.96 and 2 at 3.04 Å) [cuboctahedron]", "Au1": "7 Au at 2.78 to 3.18 Å, 4 Sc (2 at 2.91 and 2 at 2.95 Å) and 1 Pt at 3.04 Å [cuboctahedron]", "Au2": "8 Au at 2.85 to 3.18 Å, 3 Sc (2 at 2.88 and 1 at 2.93 Å) and 1 Pt at 2.96 Å [cuboctahedron]", "Au3": "8 Au at 2.86 to 3.12 Å, 2 Pt at 2.88 Å and 2 Sc at 2.89 and 2.91 Å [cuboctahedron]"}, "shortest_distances_of_other_pairs_Å": {"Pt–Pt": 3.89}, "lowest_mixture_of_other_formulas": [{"formula": "ScAu4", "space_group": "I4/m", "share_of_atoms": 0.722, "formation_energy_eV_per_atom": -0.582, "structure_is_from": "the Materials Project"}, {"formula": "Sc2Pt5Au", "space_group": "Pbam", "share_of_atoms": 0.178, "formation_energy_eV_per_atom": -1.063, "structure_is_by_analogy": true}, {"formula": "ScAu2", "space_group": "I4/mmm", "share_of_atoms": 0.1, "formation_energy_eV_per_atom": -0.874, "structure_is_from": "the Materials Project"}], "energy_above_that_mixture_meV_per_atom": 76}, "notes_on_the_results": {"notes": ["No lower state came from starting with parallel or opposed spins."]}, "run_times": {"relaxation_and_ground_state": ["The learned potential PET-MAD, first guess at the structure, which DFT may not use (9 atoms): 13 s on 4 vCPUs (Intel Xeon).", "r²SCAN single point, 9 runs (9 atoms): from 11 s (200 k-points, light settings) to 25 s (200 k-points, spin-polarised, light settings) on 4 vCPUs (AMD EPYC), summing to 2.2 min.", "r²SCAN single point, 5 runs: from 9 s (9 atoms, 648 k-points) to 42 s (18 atoms, 120 k-points, spin-polarised, light settings) on 16 vCPUs, summing to 1.9 min.", "r²SCAN relaxation, 2 runs (9 atoms, 5 steps): 14 s (270 k-points) and 18 s (648 k-points) on 16 vCPUs (AMD EPYC).", "r²SCAN single point with band energies (9 atoms, 300 k-points, bands at 424 k-points): 25 s on 16 vCPUs (AMD EPYC).", "r²SCAN single point with density of states (9 atoms, 135 k-points, 1,080-point k-mesh for the density of states): 12 s on 16 vCPUs (AMD EPYC).", "r²SCAN+SOC single point with density of states (9 atoms, 135 k-points, 1,080-point k-mesh for the density of states): 30 s on 16 vCPUs (AMD EPYC).", "Together these used 66 vCPU-minutes."]}}